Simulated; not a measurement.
{"formula": "CaIrAuGa2", "space_group": "P4/nmm", "property": "optical response and colour of a metal", "method": {"name": "r²SCAN", "program": "dft", "known_error": "In our tests on 21 metals, its reflectance near 633 nm missed the measured one by 4 percentage points in the median, but by 19 to 28 in copper, TiN and AuAl₂, and in an earlier test by 38 in VN."}, "notes": ["The spectrum is that of independent particles, without local fields or spin–orbit coupling. The free electrons' damping isn't calculated, but taken as 0.1 eV. The transitions between bands are smeared by 0.1 eV, and their lifetimes, which would smooth peaks and dips, are left out.", "A reflectance is a flat surface's at normal incidence, and the colour is that of its mirror reflection in daylight. They and ε are means over polarisations. The film is free-standing and has that mean ε, and the sunlight is AM1.5G. The sphere is far smaller than the wavelength, and a value for a range is a mean over photon energy.", "r²SCAN puts the filled d bands of Au too high, so any transitions from them begin too low, in a true metal by some tenths of an eV.", "The lowest plasmon is taken as the first energy at which ε₁ rises through zero with an ε₂ under 2, or under 5 if that zero is sharp. The strongest peak of energy loss can lie far higher. Over 8 eV ε₁ often grazes zero, so the plasmon can be many eV wide, and another zero could have counted. Its energy hasn't been tested against measurement."], "structure": {"origin_choice": 2, "cell": {"a": 4.354, "c": 10.176}, "sites": [["Ca", "2c", 0.25, 0.25, 0.2584], ["Ir", "2c", 0.25, 0.25, 0.6233], ["Au", "2a", 0.75, 0.25, 0], ["Ga", "2b", 0.75, 0.25, 0.5], ["Ga", "2c", 0.25, 0.25, 0.8597]], "relaxed_in": "r²SCAN", "starting_structure": "a calculated one from the Open Quantum Materials Database"}, "values": {"unscreened_plasma_energy_of_free_electrons_eV": 4.98, "least_unscreened_plasma_energy_over_polarisations_eV": 3.92, "polarisation_of_plasmon_and_onset": "across c", "lowest_plasmon_eV": 12.67, "interband_onset_eV": null, "reflectance_percent": {"450 nm": 63, "550 nm": 62, "633 nm": 64, "650 nm": 65}, "permittivity_at_633_nm": {"ε1": -9.0, "ε2": 16}, "interband_ε2": {"0.5 eV": 79, "0.75 eV": 78, "1 eV": 41, "1.25 eV": 32, "1.5 eV": 19, "2 eV": 16, "3 eV": 6.9, "5 eV": 5.9}, "plasmonic_quality_−ε1/ε2_at_633_nm": 0.55, "colour_CIELAB": {"L*": 83, "a*": 1, "b*": 0, "C*": 1}, "sunlight_absorbed_by_an_opaque_piece_percent": 31, "daylight_through_a_10_nm_film_percent": 27, "width_of_hyperbolic_range_eV": 0.0, "absorption_of_a_small_sphere_in_water_um2_per_um3": {"400 to 700 nm": 21, "700 to 1350 nm": 4.4}, "mean_interband_ε2_from_800_to_2500_nm": 48}, "ground_state": {"method": "r²SCAN", "program": "dft", "energy_above_hull_meV_per_atom": 44, "magnetic_order": "none"}, "notes_on_the_results": {"notes": ["The free electrons' plasma energy is 4.98 eV (5.4 across c and 3.9 along c). The plasmon is given for light polarised across c, where the crystal conducts best. That polarisation's ε₁ first rises through zero at 4.12 eV, but with an ε₂ of 5.3 that is too damped to count as a plasmon. The lowest zero that is sharp, or has little loss, is the plasmon at 12.67 eV.", "Up to 8 eV, the mean ε₂ of the transitions between bands has local peaks of 6.1 at 4.8 eV and 5.0 at 7.6 eV. For light polarised across c, the ε₂ of the transitions between bands is already over 1 at 0.3 eV, the lowest energy that is looked at, so no onset is given. A clear window, in which it stays under 1 just above the plasmon, is looked for only where the plasmon lies under 5 eV.", "At 633 nm, by axis, ε is −6.9 + 18i across c and −13 + 12i along c. Depending on the polarisation, it reflects 61% across c and 72% along c, a contrast of 11 points.", "Between 0.5 and 5 eV, a small sphere of it in water absorbs with its most prominent peak at 3.68 eV, where its cross-section for each volume is 76 μm² per μm³ and ε is −3.4 + 4.1i for the polarisation that absorbs most. The sphere's plasmon needs ε₁ near −3.5 and a small ε₂.", "From 4.12 eV to 4.54 eV, ε₁ is negative for one polarisation and positive for another, and that is the widest of several such stretches. But to count as hyperbolic it has to be larger in size than ε₂ in both, and no such range is 0.05 eV wide. Within that stretch it comes nearest at 4.41 eV, where ε is 0.69 + 5.4i across c and −0.54 + 4.0i along c."]}, "run_times": {"this_property": ["r²SCAN single point with independent-particle optics (10 atoms, 294 k-points, 147-point k-mesh for the optics, 154 bands, k·p interpolation between the k-points): 73 s on 4 vCPUs (AMD EPYC)."]}}